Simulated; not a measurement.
{"material": "amorphous Pr₁O₀.₉₁N₀.₃₉ on Si", "family": "amorphous insulators on silicon, germanium and other cubic channels", "design": {"channel": "Si", "host": "Pr", "guest": null, "share": 0.4, "nitrogen": 0.3}, "what": "one periodic stack of amorphous Pr₁O₀.₉₁N₀.₃₉ and Si(001), with two interfaces", "formula": "Pr46N22O52Si88", "method": "A stack is periodic, with two abrupt interfaces on Si(001), and has no native oxide, interlayer, hydrogen or fixed charge. The insulator has just enough extra anions to take the electrons of the faces' cut bonds. The insulator was melted and quenched between the faces by the learned potential PET-MAD, with every mass set to 25 u, under restraints that keep the channel whole, its back bonds free of anions, the anions apart and the film unpolarised. Then r²SCAN relaxed it for up to about eight steps at one k-point, with the channel's inner planes held, and lined up the two sides by the potentials at their atoms. The insulator's edges are medians over 6 cells of the glass alone, which PET-MAD quenched and r²SCAN relaxed. They are from PBE0 with 1/ε∞ of exact exchange, in one snapshot of PET-MAD's zero-point and 300 K vibrations. The channel's edges are HSE06's at r²SCAN's lattice, with the valence edge raised as spin–orbit coupling raises r²SCAN's. The code is our DFT code, but for the channel's lattice and spin–orbit shift and the glass's ε∞, which are VASP's.", "check_against_measurements": {"summary": "This method failed its check, against internal photoemission from one group on 12 channels and photoemission from seven groups on silicon. Between channels, a change in the insulator's conduction edge over the channel's valence edge was 0.68 eV off (root mean square), where 0.5 was allowed and predicting no change gives 0.70. A change of insulator was 0.69 eV off for electrons, against 0.64, and 0.87 for holes, against 0.92. Without silica, both were about twice as far off as predicting no change. Against internal photoemission, the conduction edges of insulators other than silica lay 0.5 eV too low on silicon, on average, and 0.5 eV too high on germanium. Barriers for holes were 0.7 eV too high on average, and Al₂O₃'s and HfO₂'s on silicon 0.9 to 2.3 eV too high. Nine of the alloy channels weren't compared, SiGe among them. The channel's gap, which the barrier for electrons subtracts, is unchecked, as are the density, the permittivity and the bonds.", "properties": {}}, "known_limit": "Where our DFT code holds a lanthanide's 4f shell in the core, it uses pslibrary's PAW files with an added f projector. That projector was set by agreement with VASP, so a repeat in VASP isn't wholly independent.", "caveats": ["The potential feels no long-range field, and it sets where the ions near the interface end up, and so the interface's dipole. Melting eight pairs again in r²SCAN moved their mean barriers by up to 0.7 eV, and the standard errors leave that out.", "A stack has a gap if r²SCAN gives it over 0.3 eV at its one k-point. The others are averaged in, and the mean is unsound if they are the majority.", "The learned potential treated Pr as La. DFT has Pr with its 4f shell in the core, so the edges leave out any 4f levels.", "By our own rule, a cell is partly crystallised if its cations' strongest Bragg peak is over half a perfect crystal's. Glassy ones have 0.15 to 0.4 of it, and some lie between.", "The hybrid's gaps of these glasses can miss those of real films by about 2 eV either way. Silica's is 9.9 eV against a measured 8.9 (Afanas'ev and Stesmans, 2000)."], "this_stack": {"electron_barrier_ev": 0.913, "hole_barrier_ev": 0.87, "r2scan_gap_at_one_k_point_ev": 0.6}, "mean_of_all_stacks": {"electron_barrier_ev": 0.699, "hole_barrier_ev": 1.082, "percent_with_a_gap": 60.0}, "partly_crystallised": false, "strongest_bragg_peak_of_the_cations": 0.315, "mean_atom_of_the_channel_faces": {"bonds_to_insulator_anions": 1.938, "bonds_to_insulator_cations": 0.0, "bonds_along_the_face": 0.0, "share_with_under_four_bonds": 0.062}, "largest_force_left_ev_angstrom": 0.082, "quench_ps": 13.8, "structure_from_learned_potential": {"lattice_angstrom": [[10.88, 0.0, 0.0], [0.0, 10.88, 0.0], [0.0, 0.0, 34.632]], "sites_fractional": [["Si", 0.0222, 0.0098, 0.3957], ["Si", 0.2349, 0.2152, 0.3993], ["Si", 0.0283, 0.5092, 0.3915], ["Si", 0.2348, 0.7332, 0.3961], ["Si", 0.5232, 0.0134, 0.3863], ["Si", 0.7291, 0.2332, 0.3919], ["Si", 0.5173, 0.5222, 0.3942], ["Si", 0.7272, 0.732, 0.3939], ["Si", 0.136, 0.364, 0.3555], ["Si", 0.37, 0.1215, 0.3538], ["Si", 0.1261, 0.871, 0.3551], ["Si", 0.3742, 0.6258, 0.3553], ["Si", 0.6209, 0.377, 0.3544], ["Si", 0.8782, 0.1217, 0.3561], ["Si", 0.6347, 0.8726, 0.3506], ["Si", 0.8788, 0.6248, 0.3563], ["Si", 0.0004, 0.2502, 0.3157], ["Si", 0.2485, 0.9962, 0.3144], ["Si", 0.999, 0.7497, 0.315], ["Si", 0.2515, 0.4982, 0.3152], ["Si", 0.4968, 0.2497, 0.3149], ["Si", 0.7563, 0.0022, 0.3135], ["Si", 0.4986, 0.7499, 0.3145], ["Si", 0.7519, 0.5002, 0.3157], ["Si", 0.125, 0.125, 0.2749], ["Si", 0.375, 0.375, 0.2749], ["Si", 0.125, 0.625, 0.2749], ["Si", 0.375, 0.875, 0.2749], ["Si", 0.625, 0.125, 0.2749], ["Si", 0.875, 0.375, 0.2749], ["Si", 0.625, 0.625, 0.2749], ["Si", 0.875, 0.875, 0.2749], ["Si", 0.0, 0.0, 0.2356], ["Si", 0.25, 0.25, 0.2356], ["Si", 0.0, 0.5, 0.2356], ["Si", 0.25, 0.75, 0.2356], ["Si", 0.5, 0.0, 0.2356], ["Si", 0.75, 0.25, 0.2356], ["Si", 0.5, 0.5, 0.2356], ["Si", 0.75, 0.75, 0.2356], ["Si", 0.125, 0.375, 0.1963], ["Si", 0.375, 0.125, 0.1963], ["Si", 0.125, 0.875, 0.1963], ["Si", 0.375, 0.625, 0.1963], ["Si", 0.625, 0.375, 0.1963], ["Si", 0.875, 0.125, 0.1963], ["Si", 0.625, 0.875, 0.1963], ["Si", 0.875, 0.625, 0.1963], ["Si", 0.0, 0.25, 0.1571], ["Si", 0.25, 0.0, 0.1571], ["Si", 0.0, 0.75, 0.1571], ["Si", 0.25, 0.5, 0.1571], ["Si", 0.5, 0.25, 0.1571], ["Si", 0.75, 0.0, 0.1571], ["Si", 0.5, 0.75, 0.1571], ["Si", 0.75, 0.5, 0.1571], ["Si", 0.125, 0.125, 0.1178], ["Si", 0.375, 0.375, 0.1178], ["Si", 0.125, 0.625, 0.1178], ["Si", 0.375, 0.875, 0.1178], ["Si", 0.625, 0.125, 0.1178], ["Si", 0.875, 0.375, 0.1178], ["Si", 0.625, 0.625, 0.1178], ["Si", 0.875, 0.875, 0.1178], ["Si", 0.9968, 0.9999, 0.0776], ["Si", 0.2458, 0.2572, 0.0783], ["Si", 0.9928, 0.5073, 0.0772], ["Si", 0.2516, 0.7517, 0.0779], ["Si", 0.4945, 0.0025, 0.0773], ["Si", 0.7539, 0.2484, 0.0781], ["Si", 0.4983, 0.4993, 0.0791], ["Si", 0.7499, 0.7529, 0.0766], ["Si", 0.1193, 0.3832, 0.039], ["Si", 0.3703, 0.1354, 0.0387], ["Si", 0.1287, 0.8809, 0.0391], ["Si", 0.3734, 0.6203, 0.0387], ["Si", 0.629, 0.3785, 0.0414], ["Si", 0.8735, 0.1231, 0.0362], ["Si", 0.62, 0.8771, 0.0372], ["Si", 0.8792, 0.639, 0.0346], ["Si", 0.0189, 0.2365, 0.999], ["Si", 0.2268, 0.0304, 0.9992], ["Si", 0.0305, 0.7553, 0.9932], ["Si", 0.2209, 0.5286, 0.9973], ["Si", 0.5165, 0.2454, 0.0017], ["Si", 0.7142, 0.0271, 0.9968], ["Si", 0.5182, 0.7222, 0.0002], ["Si", 0.7351, 0.5157, 0.0001], ["N", 0.5238, 0.7594, 0.5057], ["Pr", 0.406, 0.9011, 0.4818], ["N", 0.6668, 0.9941, 0.6969], ["O", 0.1266, 0.4688, 0.6046], ["O", 0.0986, 0.4509, 0.5128], ["O", 0.9205, 0.5806, 0.8904], ["O", 0.2602, 0.2767, 0.8324], ["O", 0.1313, 0.6189, 0.4076], ["N", 0.2938, 0.2621, 0.4413], ["O", 0.992, 0.4598, 0.4345], ["O", 0.3043, 0.6977, 0.5831], ["N", 0.6324, 0.8395, 0.8818], ["O", 0.8115, 0.7156, 0.6648], ["Pr", 0.2636, 0.2315, 0.9284], ["Pr", 0.6322, 0.3183, 0.746], ["Pr", 0.4507, 0.5909, 0.7285], ["O", 0.5059, 0.6952, 0.6577], ["O", 0.6173, 0.1283, 0.402], ["Pr", 0.6889, 0.0554, 0.5586], ["O", 0.4974, 0.2507, 0.795], ["N", 0.1628, 0.09, 0.5614], ["Pr", 0.0576, 0.2024, 0.8483], ["O", 0.1485, 0.0657, 0.8937], ["O", 0.4556, 0.7479, 0.9579], ["Pr", 0.5107, 0.9547, 0.9297], ["Pr", 0.2994, 0.2995, 0.7607], ["Pr", 0.1206, 0.6413, 0.5621], ["Pr", 0.7466, 0.6262, 0.7754], ["Pr", 0.9979, 0.5891, 0.6604], ["N", 0.8277, 0.1945, 0.8797], ["O", 0.6082, 0.5382, 0.5916], ["Pr", 0.2998, 0.7606, 0.6516], ["Pr", 0.7254, 0.9862, 0.8399], ["O", 0.3193, 0.0762, 0.7563], ["Pr", 0.9637, 0.3757, 0.7369], ["O", 0.6072, 0.4407, 0.8893], ["O", 0.6542, 0.3898, 0.5034], ["Pr", 0.2455, 0.4528, 0.4627], ["O", 0.8053, 0.9853, 0.61], ["Pr", 0.6849, 0.5363, 0.6584], ["N", 0.6088, 0.1336, 0.9828], ["Pr", 0.4601, 0.5326, 0.9326], ["O", 0.373, 0.5702, 0.8733], ["Pr", 0.3871, 0.0964, 0.8368], ["O", 0.1322, 0.6982, 0.8195], ["O", 0.344, 0.8008, 0.7222], ["Pr", 0.9394, 0.0622, 0.9284], ["Pr", 0.0043, 0.4723, 0.9417], ["N", 0.9112, 0.9156, 0.8753], ["Pr", 0.6543, 0.8644, 0.6452], ["O", 0.2872, 0.5139, 0.7805], ["Pr", 0.194, 0.3158, 0.5586], ["Pr", 0.5072, 0.2656, 0.4673], ["O", 0.8698, 0.4248, 0.6673], ["Pr", 0.2686, 0.3848, 0.6627], ["O", 0.2314, 0.9722, 0.6487], ["O", 0.7487, 0.9662, 0.9542], ["O", 0.8177, 0.233, 0.7275], ["O", 0.2607, 0.4522, 0.9577], ["Pr", 0.3483, 0.0632, 0.6007], ["Pr", 0.0097, 0.8672, 0.8166], ["O", 0.2694, 0.7825, 0.4387], ["O", 0.3532, 0.8979, 0.8786], ["Pr", 0.1665, 0.6836, 0.7509], ["Pr", 0.1758, 0.4983, 0.8418], ["N", 0.1435, 0.2802, 0.7096], ["Pr", 0.0179, 0.9561, 0.6147], ["O", 0.8437, 0.5831, 0.4898], ["O", 0.9725, 0.9493, 0.4362], ["N", 0.4258, 0.3817, 0.7099], ["O", 0.5649, 0.0773, 0.4955], ["O", 0.4977, 0.9458, 0.4267], ["Pr", 0.864, 0.8748, 0.72], ["N", 0.6549, 0.531, 0.7244], ["O", 0.7733, 0.7882, 0.4364], ["Pr", 0.5062, 0.7211, 0.5719], ["O", 0.0098, 0.3812, 0.8091], ["Pr", 0.5073, 0.4371, 0.8298], ["O", 0.2153, 0.5933, 0.6845], ["N", 0.994, 0.843, 0.9545], ["N", 0.1269, 0.6388, 0.9778], ["O", 0.3702, 0.3685, 0.5152], ["Pr", 0.8189, 0.7656, 0.9137], ["Pr", 0.1835, 0.858, 0.9156], ["Pr", 0.0557, 0.0139, 0.5043], ["O", 0.4723, 0.3267, 0.9636], ["N", 0.7106, 0.4336, 0.8029], ["Pr", 0.7978, 0.1564, 0.6646], ["O", 0.5207, 0.9468, 0.8068], ["Pr", 0.6311, 0.6058, 0.4756], ["O", 0.298, 0.9743, 0.9606], ["Pr", 0.9719, 0.7138, 0.4587], ["O", 0.624, 0.6162, 0.9854], ["N", 0.0969, 0.3432, 0.8955], ["Pr", 0.6517, 0.2523, 0.9205], ["Pr", 0.4823, 0.9555, 0.7416], ["O", 0.4665, 0.4752, 0.437], ["O", 0.1234, 0.1141, 0.4094], ["N", 0.5195, 0.9316, 0.5911], ["Pr", 0.7456, 0.0116, 0.4561], ["O", 0.7856, 0.4505, 0.9613], ["N", 0.4817, 0.1439, 0.8946], ["Pr", 0.1525, 0.049, 0.7092], ["O", 0.9766, 0.605, 0.7317], ["O", 0.669, 0.2266, 0.596], ["Pr", 0.8345, 0.4092, 0.8556], ["O", 0.3573, 0.2814, 0.6033], ["Pr", 0.4722, 0.7637, 0.8435], ["Pr", 0.8724, 0.379, 0.487], ["O", 0.0713, 0.749, 0.6182], ["N", 0.6266, 0.6236, 0.4066], ["O", 0.7667, 0.2601, 0.4368], ["N", 0.8173, 0.8533, 0.7887], ["N", 0.8568, 0.0673, 0.5083], ["O", 0.5352, 0.635, 0.7932], ["N", 0.961, 0.0204, 0.6764], ["Pr", 0.5446, 0.3646, 0.5667], ["O", 0.0564, 0.798, 0.5124], ["O", 0.0672, 0.8862, 0.7482], ["N", 0.1275, 0.1374, 0.9798]]}, "structure_after_r2scan": {"lattice_angstrom": [[10.88, 0.0, 0.0], [0.0, 10.88, 0.0], [0.0, 0.0, 34.632]], "sites_fractional": [["Si", 0.0199, 0.0111, 0.3952], ["Si", 0.2347, 0.2145, 0.3984], ["Si", 0.0289, 0.5135, 0.3911], ["Si", 0.2326, 0.738, 0.3957], ["Si", 0.5251, 0.0118, 0.3871], ["Si", 0.7289, 0.2321, 0.3923], ["Si", 0.5156, 0.5213, 0.394], ["Si", 0.725, 0.732, 0.3938], ["Si", 0.1364, 0.3665, 0.3557], ["Si", 0.3702, 0.1191, 0.3543], ["Si", 0.1238, 0.8727, 0.3544], ["Si", 0.3728, 0.6273, 0.3557], ["Si", 0.6204, 0.3765, 0.3548], ["Si", 0.8761, 0.1219, 0.3557], ["Si", 0.6344, 0.873, 0.3502], ["Si", 0.8777, 0.6261, 0.3561], ["Si", 0.0005, 0.2508, 0.3157], ["Si", 0.2485, 0.9962, 0.3141], ["Si", 0.9985, 0.7495, 0.3146], ["Si", 0.2518, 0.4995, 0.3151], ["Si", 0.4973, 0.2483, 0.3151], ["Si", 0.7558, 0.0019, 0.3131], ["Si", 0.498, 0.7495, 0.3144], ["Si", 0.751, 0.4997, 0.3156], ["Si", 0.125, 0.125, 0.2749], ["Si", 0.375, 0.375, 0.2749], ["Si", 0.125, 0.625, 0.2749], ["Si", 0.375, 0.875, 0.2749], ["Si", 0.625, 0.125, 0.2749], ["Si", 0.875, 0.375, 0.2749], ["Si", 0.625, 0.625, 0.2749], ["Si", 0.875, 0.875, 0.2749], ["Si", 0.0, 0.0, 0.2356], ["Si", 0.25, 0.25, 0.2356], ["Si", 0.0, 0.5, 0.2356], ["Si", 0.25, 0.75, 0.2356], ["Si", 0.5, 0.0, 0.2356], ["Si", 0.75, 0.25, 0.2356], ["Si", 0.5, 0.5, 0.2356], ["Si", 0.75, 0.75, 0.2356], ["Si", 0.125, 0.375, 0.1963], ["Si", 0.375, 0.125, 0.1963], ["Si", 0.125, 0.875, 0.1963], ["Si", 0.375, 0.625, 0.1963], ["Si", 0.625, 0.375, 0.1963], ["Si", 0.875, 0.125, 0.1963], ["Si", 0.625, 0.875, 0.1963], ["Si", 0.875, 0.625, 0.1963], ["Si", 0.0, 0.25, 0.1571], ["Si", 0.25, 0.0, 0.1571], ["Si", 0.0, 0.75, 0.1571], ["Si", 0.25, 0.5, 0.1571], ["Si", 0.5, 0.25, 0.1571], ["Si", 0.75, 0.0, 0.1571], ["Si", 0.5, 0.75, 0.1571], ["Si", 0.75, 0.5, 0.1571], ["Si", 0.125, 0.125, 0.1178], ["Si", 0.375, 0.375, 0.1178], ["Si", 0.125, 0.625, 0.1178], ["Si", 0.375, 0.875, 0.1178], ["Si", 0.625, 0.125, 0.1178], ["Si", 0.875, 0.375, 0.1178], ["Si", 0.625, 0.625, 0.1178], ["Si", 0.875, 0.875, 0.1178], ["Si", 0.0006, 0.9974, 0.0775], ["Si", 0.2488, 0.2524, 0.0784], ["Si", 0.9915, 0.5087, 0.0779], ["Si", 0.2532, 0.7508, 0.0777], ["Si", 0.4954, 0.0011, 0.0771], ["Si", 0.7526, 0.2485, 0.0788], ["Si", 0.4992, 0.4981, 0.079], ["Si", 0.7508, 0.7517, 0.0769], ["Si", 0.1248, 0.3906, 0.0404], ["Si", 0.3723, 0.1327, 0.0377], ["Si", 0.1302, 0.8774, 0.0385], ["Si", 0.3759, 0.6197, 0.038], ["Si", 0.6287, 0.3758, 0.0414], ["Si", 0.864, 0.1164, 0.0368], ["Si", 0.6207, 0.8741, 0.0371], ["Si", 0.8798, 0.6394, 0.0345], ["Si", 0.0352, 0.2188, 0.0133], ["Si", 0.2291, 0.0254, 0.9987], ["Si", 0.0297, 0.7537, 0.9932], ["Si", 0.2245, 0.5296, 0.9965], ["Si", 0.5175, 0.2453, 0.0009], ["Si", 0.7071, 0.0215, 0.9951], ["Si", 0.5252, 0.7164, 0.999], ["Si", 0.7399, 0.5091, 0.001], ["N", 0.5102, 0.7434, 0.5044], ["Pr", 0.4054, 0.8994, 0.4811], ["N", 0.6638, 0.9752, 0.6965], ["O", 0.1158, 0.4631, 0.604], ["O", 0.085, 0.4332, 0.5124], ["O", 0.9145, 0.5847, 0.8919], ["O", 0.2471, 0.2648, 0.8283], ["O", 0.1291, 0.6245, 0.4079], ["N", 0.2953, 0.2549, 0.4409], ["O", 0.9908, 0.4661, 0.4342], ["O", 0.3045, 0.6814, 0.5839], ["N", 0.6324, 0.8421, 0.8806], ["O", 0.8121, 0.7065, 0.6612], ["Pr", 0.2655, 0.2335, 0.9289], ["Pr", 0.6275, 0.3221, 0.7461], ["Pr", 0.4517, 0.5874, 0.7249], ["O", 0.504, 0.6874, 0.6589], ["O", 0.6144, 0.131, 0.403], ["Pr", 0.681, 0.048, 0.5591], ["O", 0.4921, 0.2582, 0.7961], ["N", 0.1571, 0.0832, 0.5631], ["Pr", 0.0523, 0.2058, 0.8495], ["O", 0.1389, 0.0784, 0.8981], ["O", 0.4652, 0.7457, 0.9568], ["Pr", 0.5015, 0.9545, 0.9271], ["Pr", 0.298, 0.294, 0.7587], ["Pr", 0.1196, 0.636, 0.5617], ["Pr", 0.7405, 0.6239, 0.7742], ["Pr", 0.0014, 0.5817, 0.6579], ["N", 0.8245, 0.2006, 0.8814], ["O", 0.6058, 0.5364, 0.5916], ["Pr", 0.2998, 0.7548, 0.6502], ["Pr", 0.7276, 0.9803, 0.838], ["O", 0.3245, 0.0735, 0.7539], ["Pr", 0.9574, 0.3705, 0.7334], ["O", 0.6038, 0.444, 0.8897], ["O", 0.6453, 0.3881, 0.5036], ["Pr", 0.2435, 0.4419, 0.4641], ["O", 0.8011, 0.9774, 0.6097], ["Pr", 0.6903, 0.5294, 0.6566], ["N", 0.6067, 0.1315, 0.9812], ["Pr", 0.4562, 0.5343, 0.9312], ["O", 0.3699, 0.5736, 0.8714], ["Pr", 0.3904, 0.1012, 0.8345], ["O", 0.1126, 0.6828, 0.8156], ["O", 0.3398, 0.793, 0.7213], ["Pr", 0.9283, 0.0652, 0.9284], ["Pr", 0.0053, 0.479, 0.9403], ["N", 0.9244, 0.9207, 0.8753], ["Pr", 0.6517, 0.8516, 0.6436], ["O", 0.2888, 0.5087, 0.7795], ["Pr", 0.1863, 0.3081, 0.5597], ["Pr", 0.5065, 0.2616, 0.4672], ["O", 0.8718, 0.4184, 0.6667], ["Pr", 0.2677, 0.3788, 0.6625], ["O", 0.2341, 0.9672, 0.6492], ["O", 0.7441, 0.9597, 0.9533], ["O", 0.8055, 0.23, 0.7266], ["O", 0.2632, 0.4526, 0.9575], ["Pr", 0.3458, 0.0609, 0.6013], ["Pr", 0.0064, 0.8597, 0.8132], ["O", 0.266, 0.7943, 0.4374], ["O", 0.3477, 0.9027, 0.8755], ["Pr", 0.166, 0.675, 0.7489], ["Pr", 0.1758, 0.4934, 0.8387], ["N", 0.1405, 0.2744, 0.7092], ["Pr", 0.0147, 0.9528, 0.6143], ["O", 0.8368, 0.5858, 0.4897], ["O", 0.9711, 0.9513, 0.4359], ["N", 0.4267, 0.374, 0.7086], ["O", 0.5608, 0.074, 0.4957], ["O", 0.5098, 0.9394, 0.4272], ["Pr", 0.8685, 0.8565, 0.7177], ["N", 0.6567, 0.5287, 0.7227], ["O", 0.7715, 0.7913, 0.4356], ["Pr", 0.5021, 0.7137, 0.5702], ["O", 0.9997, 0.3799, 0.8094], ["Pr", 0.5058, 0.4466, 0.8283], ["O", 0.2153, 0.586, 0.6827], ["N", 0.9925, 0.8399, 0.9545], ["N", 0.1228, 0.6334, 0.9793], ["O", 0.3628, 0.3607, 0.5157], ["Pr", 0.8209, 0.7704, 0.9128], ["Pr", 0.1658, 0.8743, 0.9103], ["Pr", 0.0509, 0.001, 0.5055], ["O", 0.4733, 0.3301, 0.9638], ["N", 0.7057, 0.4372, 0.8034], ["Pr", 0.7884, 0.1359, 0.6663], ["O", 0.524, 0.9494, 0.8061], ["Pr", 0.6253, 0.5963, 0.475], ["O", 0.2923, 0.9744, 0.9588], ["Pr", 0.9663, 0.7131, 0.4574], ["O", 0.6289, 0.6078, 0.9844], ["N", 0.1019, 0.3501, 0.8958], ["Pr", 0.6394, 0.2538, 0.9183], ["Pr", 0.4827, 0.943, 0.741], ["O", 0.464, 0.4724, 0.4365], ["O", 0.1195, 0.1178, 0.4077], ["N", 0.5131, 0.9224, 0.5909], ["Pr", 0.7436, 0.008, 0.4563], ["O", 0.8, 0.4361, 0.9647], ["N", 0.4653, 0.1511, 0.8955], ["Pr", 0.1525, 0.0416, 0.7083], ["O", 0.9759, 0.6039, 0.7276], ["O", 0.6518, 0.219, 0.5946], ["Pr", 0.8314, 0.4148, 0.8552], ["O", 0.3513, 0.2797, 0.6031], ["Pr", 0.4728, 0.7685, 0.8427], ["Pr", 0.8736, 0.3847, 0.486], ["O", 0.0687, 0.7463, 0.6162], ["N", 0.6261, 0.6216, 0.4059], ["O", 0.7703, 0.2567, 0.4371], ["N", 0.8159, 0.8484, 0.7877], ["N", 0.851, 0.0446, 0.5112], ["O", 0.5304, 0.6435, 0.79], ["N", 0.959, 0.0102, 0.677], ["Pr", 0.5359, 0.3634, 0.5663], ["O", 0.0582, 0.7866, 0.5115], ["O", 0.0705, 0.8789, 0.7474], ["N", 0.125, 0.1385, 0.9833]]}, "definitions": "The barrier for holes is the channel's valence edge less the insulator's, and that for electrons is the insulator's conduction edge less the channel's. By our own rule, the glass's valence edge passes over one filled level for every 20 anions, which in oxides usually puts it 0.2 to 0.7 eV under the highest, and with nitrogen can put it further. Its conduction edge passes over up to as many empty levels that are spread over fewer than ten atoms.", "run_times": ["r²SCAN and HSE06 on the channel's crystal in our DFT code (8 atoms): 26 s on 16 vCPUs (Intel Xeon).", "melt, quench and vibrations of the glass with PET-MAD, 6 runs (92 atoms): 752 to 1,828 s each on 4 vCPUs (AMD EPYC, Intel Xeon).", "r²SCAN relaxation of the glass in our DFT code, 6 runs (92 atoms): 438 to 1,367 s each on 16 vCPUs (AMD EPYC, Intel Xeon).", "levels of the glass in our DFT code, once with HSE06 and twice with dielectric-dependent PBE0, 6 runs (92 atoms): 256 to 872 s each on 16 vCPUs (AMD EPYC, Intel Xeon).", "melt and quench of the insulator on the channel with PET-MAD, 10 runs (208 atoms): 530 to 1,343 s each on 16 vCPUs (AMD EPYC, Intel Xeon).", "r²SCAN relaxation of the stack in our DFT code, 10 runs (208 atoms): 172 to 524 s each on 16 vCPUs (AMD EPYC, Intel Xeon)."]}